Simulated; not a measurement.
{"formula": "V3CoNi12", "space_group": "P4/mmm", "property": "plasma frequency and Fermi velocity", "method": {"name": "r²SCAN", "program": "The DFT code and BoltzTraP2 26.3.1", "known_error": "In our tests on 28 metals, its plasma frequencies missed the measured ones by 13% in the median and were mostly too high, most of all in the magnets Fe and FeSn, at 1.7 and 2.6 times the measured."}, "notes": ["BoltzTraP2 interpolated the bands from 308 irreducible k-points. The sums over the Fermi surface are at 300 K, without spin–orbit coupling. The plasma frequency is Drude's, unscreened. All electrons are taken to have one mean free path λ, which isn't calculated. Correlations that make electrons heavier are left out.", "These are the figures of the magnetic order that is given, and can change much with that order.", "The remaining notes are on the crystal's structure and ground state.", "r²SCAN puts the magnetic metals Cr, Fe and Co too low in energy beside many of their compounds, so one that has been made can seem unstable, most of all where that element is among its competing phases.", "r²SCAN can give a metal moments that are too large, or that the real one lacks, and can choose the wrong order."], "caution": "The crystal's structure or ground state is in some doubt; see the notes after the results.", "structure": {"cell": {"a": 3.516, "c": 14.049}, "sites": [["V", "1a", 0, 0, 0], ["V", "2g", 0, 0, 0.2562], ["Co", "1b", 0, 0, 0.5], ["Ni", "1c", 0.5, 0.5, 0], ["Ni", "1d", 0.5, 0.5, 0.5], ["Ni", "2h", 0.5, 0.5, 0.2487], ["Ni", "4i", 0, 0.5, 0.1257], ["Ni", "4i", 0, 0.5, 0.3733]], "relaxed_in": "r²SCAN", "starting_structure": "a calculated one from the Alexandria database"}, "values": {"plasma_frequency_eV": 2.32, "rms_fermi_velocity_1e5_m_per_s": 1.85, "resistivity_times_mean_free_path_1e-16_ohm_m2": 20.9, "lowest_plasma_frequency_eV": 2.01, "highest_plasma_frequency_eV": 2.46, "resistivity_times_mean_free_path_along_best_axis_1e-16_ohm_m2": 18.4, "resistivity_times_mean_free_path_along_worst_axis_1e-16_ohm_m2": 29.1, "spin_polarisation_of_current_percent": -20}, "ground_state": {"method": "r²SCAN", "program": "dft", "energy_above_hull_meV_per_atom": 47, "magnetic_order": "ferrimagnetic", "kind_of_order_is_decided_in_this_method": false}, "notes_on_the_results": {"notes": ["The plasma frequency is 2.46 eV in the ab plane and 2.01 along c, with a root mean square of 2.32.", "The resistivity times λ is 18.4 × 10⁻¹⁶ Ω m² in the ab plane and 29.1 along c, with a harmonic mean of 20.9.", "The mean plasma frequency is 1.47 eV for the majority spin and 1.79 eV for the minority spin, which add in squares. In these sums the two spins have 0.05 and 0.61 states per eV and atom, with root-mean-square velocities of 4.31 and 1.48 × 10⁵ m/s. With one relaxation time, the current's spin polarisation is 20%, in favour of the minority spin.", "The remaining notes are on the crystal's structure and ground state.", "The magnetic order is undecided, since the lowest states are too close to rank with confidence."]}, "run_times": {"this_property": ["r²SCAN single point with band energies, 8 runs (16 atoms, 1,568 k-points, spin-polarised): from 66 s (bands at 57 k-points) to 1.7 min (bands at 160 k-points) on 16 vCPUs (Intel Xeon), summing to 11 min.", "BoltzTraP2, band interpolation and Boltzmann transport, 3 runs (16 atoms, 33 bands): from 6 s (57 irreducible k-points) to 7 s (308 irreducible k-points) on 4 vCPUs (Intel Xeon), summing to 19 s.", "Together these used 3.1 vCPU-hours."]}}